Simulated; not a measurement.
{"formula": "YCo", "space_group": "Pnma", "property": "Bader charges", "method": {"name": "r²SCAN, with Bader's analysis of the density", "program": "our DFT code", "known_error": "In our tests on over 100 crystals, our DFT code's and VASP's mean charges of an element differed by 0.01 e in the median, and by about 0.3 e at most, in perchlorates, where our DFT code's match a calculation with all the electrons."}, "notes": ["A Bader charge is not an oxidation state: in a salt it's usually smaller, and in an alloy it also counts how the atoms share the space.", "Our own script averages the atoms' charges, and gives any maximum of the density on a bond between two like atoms of a non-metal or metalloid to those atoms.", "Electrons between the atoms, as in an electride, count as an atom's unless the density has a maximum there.", "The remaining notes are on the crystal's structure and ground state.", "r²SCAN puts the magnetic metals Cr, Fe and Co too low in energy beside many of their compounds, so one that has been made can seem unstable, most of all where that element is among its competing phases.", "r²SCAN can give a metal moments that are too large, or that the real one lacks, and can choose the wrong order."], "caution": "The crystal's structure or ground state is in some doubt; see the notes after the results.", "structure": {"cell": {"a": 7.655, "b": 3.9, "c": 5.627}, "sites": [["Y", "4c", 0.1791, 0.25, 0.1213], ["Co", "4c", 0.0246, 0.25, 0.5894]], "relaxed_in": "r²SCAN", "starting_structure": "a calculated one from the Alexandria database"}, "values": {"mean_charges_e": {"Y": 1.48, "Co": -1.48}, "mean_basin_volumes_Å3": {"Y": 17.8, "Co": 24.2}}, "ground_state": {"method": "r²SCAN", "program": "our DFT code", "energy_above_hull_meV_per_atom": 24, "magnetic_order": "antiferromagnetic"}, "notes_on_the_results": {"notes": ["The remaining notes are on the crystal's structure and ground state.", "The crystal lies 24 meV per atom above another structure of this formula, one from the Materials Project in space group R-3m.", "Another structure of this formula, one from the Materials Project in space group Cmcm, lies 7 meV per atom below the crystal.", "In its magnetic order, a distortion strains the crystal by up to 0.8% and shifts atoms by up to 0.02 Å, which is averaged out in the structure that is given."]}, "run_times": {"this_property": ["Our DFT code, r²SCAN single point with Bader charges (16 atoms, 294 k-points, spin-polarised): 84 s on 16 vCPUs (AMD EPYC)."]}}